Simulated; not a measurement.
{"film": "amorphous In–Zn oxide (In:Zn = 5:1)", "defect": "none", "method": "Plane-wave PAW DFT in VASP 6.6.1, with the potentials In_d, Ga_d_GW, Zn, O and H, at 450 eV, in a periodic amorphous cell of about 72 metal atoms, made self-consistent at the one k-point (¼, ¼, ¼). Each run begins with a rough one in PBEsol, which in a charged cell gives a BRMIX warning, as it starts from neutral atoms. Every run is a single point at a structure that r²SCAN relaxed in our DFT code, in a cell that a learned potential had quenched. r²SCAN and LAK are meta-GGAs, and HSE06 is a screened hybrid. A shift is a core electron's binding energy, as XPS sees it, less its element's mean in the perfect cell. An initial-state shift has no hole, and is that of the depth of r²SCAN's 1s level, for the metals too. A shift with the hole comes from the cost in total energy of taking an electron from one atom's O 1s, In 3d, Ga 2p or Zn 2p shell and out of the cell, while the valence electrons relax, without spin, and the atoms and the other core electrons are held. That cost less the 1s level's depth is set against its mean over eight O, or two atoms of that metal, drawn at random from the perfect cell, and the difference is added to the initial-state shift. So a cell's drawn atoms of one element have the same mean shift in every method, and the methods' agreement on the metals is partly by construction. The crystals were relaxed in r²SCAN in VASP, and then run likewise. In, Ga and Zn count as bonded to O within 2.65, 2.35 and 2.5 Å, and to H within 2.45, 2.2 and 2.25, and H to O within 1.3.", "film's_making": "The film is modelled by 7 cubic, periodic and stoichiometric cells of 174 atoms, with no surface and no hydrogen of their own. A learned potential cooled each from a melt, at 30 K/ps from 1,900 to 700 K, at no pressure. Most compositions were cooled more slowly, but those like this one then tend to crystallise. 1 more of this film's cells was dropped for beginning to crystallise. r²SCAN relaxed the cells to zero pressure, though a cube keeps a shear stress of about 1 GPa, and aged them: it put a vacancy (neutral, and +2) or a proton at each O, or a hydride beside each metal atom, relaxed, undid that and relaxed again, and kept any form that was over 0.04 eV lower with no O–O or metal–metal bond. A wider search can still find lower ones. A sputtered or ALD film isn't made so, and its structure may differ.", "known_errors": "An initial-state shift can have the wrong sign beside a defect: in our first 450 or so defects, r²SCAN's hole added 0.4 to 1.0 eV at a hydroxyl, and took 0.3 to 1.0 eV from a metal with trapped electrons, 0.2 ± 0.1 from a hydride's metal and 0.1 ± 0.2 from an O beside a vacancy. Beside a charged defect that was alone, with no free carriers, the shifts would be roughly 0.2 eV higher for each positive charge and lower for each negative one, which can be 100% of them, and that isn't added. The few drawn atoms leave the zero of the shifts with a hole unsure by about 0.04 eV, or 8% of a shift of 0.5 eV. In five defects' cells, a cutoff of 600 eV or four k-points moved r²SCAN's shifts by at most 0.01 eV, or 2% of their mean size. Between gases, such shifts were within about 5% of those of PySCF with all electrons, though each metal had only two or three gases. No larger cell was tried, and no second code has repeated a film.", "lab_check": "Against hydroxyls' measured O 1s shifts in eight crystalline hydroxides and oxyhydroxides, r²SCAN's were 14% (0.16 eV) off on average, mostly too small, which passes our bar of 25%. LAK's and HSE06's were 12% off. In amorphous InGaZnO₄, ZnGa₂O₄ and ZnAl₂O₄, seven separations of O 1s from a metal's line, less the same in that metal's own oxide, were 92% (0.23 eV) off in r²SCAN, which misses that bar, though the sources themselves scatter by 0.1 to 0.3 eV. The shifts of metal–metal bonds in GaSe and InSe had the right sign and were 33% too small, but are too few for a test. No shift at a vacancy or a hydride was checked.", "series": "XPS shifts: perfect cells of amorphous In–Zn oxide (In:Zn = 5:1)", "cell": {"name": "cell 3", "atoms": "In60 Zn12 O102", "side_Å": 13.24, "film's_density_g/cm³": 6.63}, "atoms": [{"line": "In 3d of atom 6", "neighbours": "O at 2.06, 2.12, 2.14, 2.16 and 2.17 Å; nearest metal In at 3.19 Å", "initial-state_shift_in_r²SCAN_eV": -0.11, "shift_with_the_hole_eV": {"r²SCAN": -0.11, "LAK": -0.14, "HSE06": -0.1}}, {"line": "In 3d of atom 27", "neighbours": "O at 2.16, 2.17, 2.18, 2.19, 2.24 and 2.27 Å; nearest metal In at 3.01 Å", "initial-state_shift_in_r²SCAN_eV": -0.13, "shift_with_the_hole_eV": {"r²SCAN": -0.13, "LAK": -0.1, "HSE06": -0.14}}, {"line": "Zn 2p of atom 68", "neighbours": "O at 2.01, 2.04, 2.07, 2.15 and 2.27 Å; nearest metal Zn at 2.68 Å", "initial-state_shift_in_r²SCAN_eV": 0.1, "shift_with_the_hole_eV": {"r²SCAN": 0.16, "LAK": 0.18, "HSE06": 0.17}}, {"line": "Zn 2p of atom 70", "neighbours": "O at 1.91, 1.91, 2.04 and 2.09 Å; nearest metal Zn at 2.68 Å", "initial-state_shift_in_r²SCAN_eV": -0.07, "shift_with_the_hole_eV": {"r²SCAN": -0.13, "LAK": -0.16, "HSE06": -0.14}}, {"line": "O 1s of atom 100", "neighbours_(and_how_many_O_each_metal_has)": "Zn at 1.96 Å (4 O), In at 2.11 Å (5 O), In at 2.19 Å (6 O), In at 2.22 Å (6 O)", "initial-state_shift_in_r²SCAN_eV": 0.01, "shift_with_the_hole_eV": {"r²SCAN": 0.08, "LAK": 0.06, "HSE06": 0.07}}, {"line": "O 1s of atom 113", "neighbours_(and_how_many_O_each_metal_has)": "Zn at 2.00 Å (4 O), In at 2.14 Å (5 O), In at 2.19 Å (5 O), In at 2.23 Å (7 O)", "initial-state_shift_in_r²SCAN_eV": -0.12, "shift_with_the_hole_eV": {"r²SCAN": -0.11, "LAK": -0.12, "HSE06": -0.11}}, {"line": "O 1s of atom 125", "neighbours_(and_how_many_O_each_metal_has)": "In at 2.11 Å (5 O), In at 2.16 Å (6 O), In at 2.31 Å (6 O), In at 2.36 Å (6 O)", "initial-state_shift_in_r²SCAN_eV": 0.0, "shift_with_the_hole_eV": {"r²SCAN": -0.09, "LAK": -0.08, "HSE06": -0.08}}, {"line": "O 1s of atom 126", "neighbours_(and_how_many_O_each_metal_has)": "In at 2.10 Å (5 O), In at 2.14 Å (5 O), In at 2.20 Å (5 O), In at 2.55 Å (7 O)", "initial-state_shift_in_r²SCAN_eV": 0.16, "shift_with_the_hole_eV": {"r²SCAN": 0.11, "LAK": 0.13, "HSE06": 0.11}}, {"line": "O 1s of atom 131", "neighbours_(and_how_many_O_each_metal_has)": "In at 2.05 Å (5 O), In at 2.06 Å (5 O), In at 2.13 Å (6 O)", "initial-state_shift_in_r²SCAN_eV": -0.37, "shift_with_the_hole_eV": {"r²SCAN": -0.32, "LAK": -0.33, "HSE06": -0.31}}, {"line": "O 1s of atom 140", "neighbours_(and_how_many_O_each_metal_has)": "Zn at 2.09 Å (4 O), In at 2.11 Å (5 O), Zn at 2.15 Å (5 O), In at 2.17 Å (6 O)", "initial-state_shift_in_r²SCAN_eV": -0.17, "shift_with_the_hole_eV": {"r²SCAN": -0.2, "LAK": -0.2, "HSE06": -0.22}}, {"line": "O 1s of atom 149", "neighbours_(and_how_many_O_each_metal_has)": "In at 2.06 Å (5 O), In at 2.10 Å (5 O), In at 2.15 Å (6 O)", "initial-state_shift_in_r²SCAN_eV": -0.1, "shift_with_the_hole_eV": {"r²SCAN": -0.1, "LAK": -0.08, "HSE06": -0.09}}, {"line": "O 1s of atom 159", "neighbours_(and_how_many_O_each_metal_has)": "In at 2.06 Å (6 O), In at 2.07 Å (6 O), In at 2.20 Å (6 O)", "initial-state_shift_in_r²SCAN_eV": -0.52, "shift_with_the_hole_eV": {"r²SCAN": -0.48, "LAK": -0.49, "HSE06": -0.5}}], "initial-state_shifts_of_all_its_atoms_in_r²SCAN_eV": {"In": {"atoms": 60, "standard_deviation": 0.31, "least": -0.71, "most": 0.6, "mean_by_neighbours,_where_three_or_more_have_them": {"the 28 with 5 O": 0.09, "the 30 with 6 O": -0.09}}, "Zn": {"atoms": 12, "standard_deviation": 0.21, "least": -0.33, "most": 0.49, "mean_by_neighbours,_where_three_or_more_have_them": {"the 8 with 4 O": -0.03, "the 4 with 5 O": 0.06}}, "O": {"atoms": 102, "standard_deviation": 0.34, "least": -0.94, "most": 0.75, "mean_by_neighbours,_where_three_or_more_have_them": {"the 7 with In2Zn": -0.27, "the 6 with In2Zn2": 0.04, "the 19 with In3": -0.28, "the 16 with In3Zn": 0.18, "the 47 with In4": 0.08, "the 4 with InZn3": 0.18}}}, "mean_binding_energy_of_O_1s_less_a_metal_line's,_less_the_same_in_its_crystalline_oxide_eV": {"In 3d, against In₂O₃": {"r²SCAN": -0.13, "LAK": -0.15, "HSE06": -0.15}, "Zn 2p, against ZnO": {"r²SCAN": -0.57, "LAK": -0.56, "HSE06": -0.52}}, "mean_seconds_for_one_hole_on_16_vCPUs,_with_the_last_two_starting_from_r²SCAN's_orbitals": {"the start in PBEsol": 223, "r²SCAN": 358, "LAK": 491, "HSE06": 2378}, "run_times": ["r²SCAN ground state, with core levels and field gradients, in VASP (174 atoms): 604 s on 16 vCPUs (AMD EPYC).", "single points with a core hole in r²SCAN, then LAK, then HSE06, in VASP, 12 runs (174 atoms): 2,427 to 5,552 s each on 16 vCPUs (AMD EPYC, Intel Xeon).", "LAK ground state, with core levels and field gradients, in VASP (174 atoms): 675 s on 16 vCPUs (Intel Xeon).", "HSE06 ground state, with core levels and field gradients, in VASP (174 atoms): 2,604 s on 16 vCPUs (Intel Xeon)."]}